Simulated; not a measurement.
{"formula": "TiTaO4", "space_group": "Cmmm", "property": "dielectric response", "method": {"name": "PBEsol+U (U = 4 eV on Ti) perturbation theory, at 0 K, in its magnetic order", "program": "dft", "known_error": "In our tests of PBEsol on magnetic insulators, nearly all with a U, the electronic permittivity was typically 17% above the measured one (17 crystals, whose mean errors ran from 5 to 40%), and the static one typically 15% off, mostly too high, and at worst by about 43% (19, many measured at room temperature)."}, "notes": ["The indices and the reflectance, at normal incidence, hold well below the gap and above the vibrations, and the polarisability is by Clausius and Mossotti's relation. A single permittivity is a mean over directions, and the single index and the reflectance follow from the mean electronic permittivity. The principal indices are listed lowest first, and the birefringence is their spread.", "Tensors have x along a and y in the plane of a and b.", "The listed frequencies are harmonic, at Γ and transverse, with each degenerate set given once. Stability away from Γ wasn't calculated.", "The static permittivity is for a cell that keeps its shape, so it leaves out any part from a piezoelectric strain.", "The values leave out spin–orbit coupling.", "The remaining notes are on the crystal's structure and ground state.", "r²SCAN+U can choose the wrong magnetic order, or give one to a crystal that really has none.", "A U can give moments to a compound with one d electron that really has none, as it does the metal SrVO₃, and VO₂, whose ions really pair."], "caution": "Some of these results are doubtful; see the notes after them.", "structure": {"cell": {"a": 6.553, "b": 6.788, "c": 3.091}, "sites": [["Ti", "2a", 0, 0, 0], ["Ta", "2c", 0.5, 0, 0.5], ["O", "4h", 0.1991, 0, 0.5], ["O", "4i", 0, 0.3118, 0]], "relaxed_in": "r²SCAN+U (U = 1.4 eV on Ti)", "starting_structure": "a calculated one from the Alexandria database"}, "values": {"static_permittivity": 66.2, "electronic_permittivity": 5.62, "ionic_permittivity": 60.5, "refractive_index": 2.37, "principal_refractive_indices": [2.111, 2.471, 2.51], "birefringence": 0.399, "reflectance_below_the_gap": 0.165, "electronic_polarisability_Å3_per_formula_unit": 10.0, "static_permittivity_tensor": [[34.2, 0, 1.3], [0, 13.8, 0], [1.3, 0, 150]], "electronic_permittivity_tensor": [[6.24, 0, 0.09], [0, 4.46, 0], [0.09, 0, 6.16]], "born_charges_e": [{"site": "Ti", "mean": 4.2, "tensor": [[4.44, 0, 1.18], [0, 3.85, 0], [0.51, 0, 4.32]]}, {"site": "Ta", "mean": 6.95, "tensor": [[7.7, 0, -0.05], [0, 4.4, 0], [0.21, 0, 8.74]]}, {"site": "O1", "mean": -2.76, "tensor": [[-1.25, 0, 0], [0, -3.07, 0], [0.01, 0, -3.97]]}, {"site": "O2", "mean": -2.81, "tensor": [[-4.82, 0, -0.57], [0, -1.05, 0], [-0.37, 0, -2.56]]}], "infrared_active_frequencies_cm-1": [72, 242, 259, 288, 299, 343, 432, 473, 496], "permittivity_that_each_adds": [39.6, 9.97, 0.05, 5.5, 2.07, 0.23, 0.12, 1.0, 2.0], "other_optical_frequencies_cm-1": [128, 391, 436, 504, 640, 793], "highest_polar_longitudinal_frequency_cm-1": 800}, "ground_state": {"method": "r²SCAN+U", "program": "dft", "energy_above_hull_meV_per_atom": 45, "magnetic_order": "antiferromagnetic"}, "notes_on_the_results": {"notes": ["In r²SCAN+U the gap is under 0.3 eV, so the crystal was relaxed again in PBEsol+U, with a U of 4 eV on Ti. These results are for that crystal, and the structure that is given is the one from which it began. The new cell is 0.5% larger, with the space group C2/m, and its gap on the k-mesh is 1.02 eV. Any axes, sites and symmetries in these results are that group's.", "The least direct gap is only 1.08 eV in PBEsol+U, whose gaps are usually too narrow, so the electronic permittivity and the figures that grow with it may be too large. In our tests r²SCAN's ε∞ was 7% above measurement in GaAs, but 29% in Cu₂O, whose band edge has d states.", "Of the 60.5 that the ions add to the mean permittivity, 39.6 comes from the vibration at 72 cm⁻¹ (kinetic energy 38% Ta, 33% O and 30% Ti), 9.97 from that at 242 cm⁻¹ (74% O, 15% Ti and 10% Ta) and 5.50 from that at 288 cm⁻¹ (60% O and 40% Ti). The polar vibrations' mean frequency, weighted by what each adds and taken over inverse squares, is 88 cm⁻¹.", "The lowest optical vibration's kinetic energy is 38% Ta, 33% O and 30% Ti, and the highest one's 100% O.", "In PBEsol+U the crystal relaxed again into space group C2/m. So the given structure's own values may differ.", "With so narrow a gap the electronic permittivity can be far off.", "The remaining notes are on the crystal's structure and ground state.", "The crystal lies 45 meV per atom above another structure of this formula, one from the Materials Project in space group I4_1md."]}, "run_times": {"this_property": ["PBEsol+U single point, 6 runs (12 atoms, spin-polarised): from 11 s (36 k-points, light settings) to 27 s (4×4×4 k-mesh) on 4 vCPUs (Intel Xeon), summing to 1.7 min.", "PBEsol+U search for the lowest filling of the orbitals, 3 runs (12 atoms, 3×3×3 k-mesh, spin-polarised, light settings): 12 s to 2.4 min each on 4 vCPUs (Intel Xeon), summing to 3.8 min.", "PBEsol+U relaxation, 3 runs (12 atoms, spin-polarised): from 13 s (5×5×5 k-mesh, 11 steps) to 21 s (294 k-points, 2 steps) on 16 vCPUs, summing to 50 s.", "PBEsol+U relaxation (12 atoms, 4×4×4 k-mesh, spin-polarised, 6 steps): 34 s on 4 vCPUs (Intel Xeon).", "PBEsol+U single point with band energies, 2 runs (12 atoms, 294 k-points, spin-polarised): 11 s (bands at 132 k-points) and 11 s (bands at 15 k-points) on 16 vCPUs.", "PBEsol+U DFPT Γ-point phonons, permittivity and Born charges with their ground state (12 atoms, 180 k-points, 6×6×6 k-mesh for the field's response in a reduced basis, 10×10×10 k-mesh for the sum of the electric susceptibility, spin-polarised): 6.2 min on 16 vCPUs (AMD EPYC).", "Together these used 2.4 vCPU-hours."]}}